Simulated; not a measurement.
{"formula": "C13H12F3IN2", "space_group": "P-1", "property": "relaxed structure and formation energy", "method": {"name": "r²SCAN+rVV10", "program": "dft", "known_error": "On molecular and organic crystals with hydrogen in our tests, none with a Hubbard U, it put 14 formation energies 0.1 eV per atom below their measured enthalpies, and made volumes 5% too small, on average. Its competing phases and elements may have used any of our builds. Put on one zero, their energies agreed within 0.13 meV per atom in nine of ten, but about one magnetic run in fifty ended in another state."}, "notes": ["The values with spin–orbit coupling rest on a further run, with no atom moved. All the others leave it out.", "The hull is built from a list of measured and predicted phases of these elements, in the same method. Most of those were relaxed by a learned potential and then loosely by DFT, which in a few left the potential's cell as it was.", "The formation energy leaves out zero-point energy, which matters with so much hydrogen.", "The cohesive energy is relative to free atoms, and not to free molecules.", "An organic compound can lie far above the hull and still keep, since its bonds change only over high barriers.", "The groups are judged by their atoms' distances, and leave out bonds to metals.", "A label such as C1 counts that element's sites, in the structure's order.", "The formation energy is relative to graphite, H₂ molecules, N₂ molecules, solid I₂ and F₂ molecules.", "Our list of phases has no other structure of this formula, so none was compared.", "In a crystal of molecules, the gap in r²SCAN+rVV10 was typically 35 to 45% narrower than by G₀W₀ in our tests."], "structure": {"cell": {"a": 7.228, "b": 9.194, "c": 10.394, "alpha": 73.44, "beta": 83.01, "gamma": 79.34}, "sites": [["C", "2i", -0.0034, 0.3697, 0.1903], ["C", "2i", 0.0215, 0.6861, 0.381], ["C", "2i", 0.0445, 0.1997, 0.8892], ["C", "2i", 0.0412, 0.0967, 0.2865], ["C", "2i", 0.0825, 0.7616, 0.7345], ["C", "2i", 0.1405, 0.763, 0.1482], ["C", "2i", 0.1709, 0.7072, 0.284], ["C", "2i", 0.1613, 0.2769, 0.6588], ["C", "2i", 0.1839, 0.3528, 0.1435], ["C", "2i", 0.1962, 0.219, 0.7931], ["C", "2i", 0.2269, 0.0938, 0.2356], ["C", "2i", 0.3403, 0.8903, 0.6112], ["C", "2i", 0.3868, 0.6047, 0.7075], ["H", "2i", -0.0074, -0.0099, 0.3412], ["H", "2i", 0.0712, 0.1547, 0.9948], ["H", "2i", 0.0863, 0.5166, 0.8309], ["H", "2i", 0.2449, 0.4533, 0.0848], ["H", "2i", 0.261, 0.9528, 0.5232], ["H", "2i", 0.3224, 0.9849, 0.2518], ["H", "2i", 0.3403, 0.1908, 0.822], ["H", "2i", 0.3418, 0.5312, 0.6549], ["H", "2i", 0.3369, 0.9677, 0.6748], ["H", "2i", 0.3892, 0.5448, 0.8147], ["H", "2i", 0.4861, 0.858, 0.5768], ["H", "2i", 0.4703, 0.3769, 0.3305], ["N", "2i", 0.2647, 0.7524, 0.6855], ["N", "2i", 0.3014, 0.2183, 0.1648], ["I", "2i", 0.3755, 0.7832, 0.0051], ["F", "2i", 0.0537, 0.6323, 0.511], ["F", "2i", 0.3034, 0.2979, 0.5628], ["F", "2i", 0.3451, 0.674, 0.3272]], "relaxed_in": "r²SCAN+rVV10", "before_relaxation": {"source": "a measured one from the Crystallography Open Database", "space_group": "P-1", "cell": {"a": 7.382, "b": 9.369, "c": 10.509, "alpha": 72.33, "beta": 82.22, "gamma": 78.77}, "sites": [["C", "2i", 0.0006, 0.3673, 0.1898], ["C", "2i", 0.0065, 0.6914, 0.3759], ["C", "2i", 0.0428, 0.1989, 0.8953], ["C", "2i", 0.044, 0.0984, 0.2843], ["C", "2i", 0.0767, 0.7614, 0.7353], ["C", "2i", 0.1355, 0.7609, 0.1479], ["C", "2i", 0.1587, 0.7076, 0.2829], ["C", "2i", 0.1674, 0.2692, 0.6691], ["C", "2i", 0.1835, 0.3504, 0.1427], ["C", "2i", 0.1944, 0.2143, 0.8024], ["C", "2i", 0.2256, 0.0957, 0.2316], ["C", "2i", 0.3322, 0.8883, 0.6109], ["C", "2i", 0.3759, 0.6071, 0.7049], ["H", "2i", 0.0005, 0.0066, 0.3334], ["H", "2i", 0.06, 0.161, 0.9883], ["H", "2i", 0.0732, 0.5347, 0.8281], ["H", "2i", 0.2317, 0.4399, 0.0929], ["H", "2i", 0.2553, 0.9468, 0.5373], ["H", "2i", 0.3037, 0.9998, 0.2463], ["H", "2i", 0.3164, 0.1869, 0.8309], ["H", "2i", 0.3269, 0.5434, 0.6636], ["H", "2i", 0.334, 0.9502, 0.6708], ["H", "2i", 0.3824, 0.5569, 0.801], ["H", "2i", 0.4587, 0.8596, 0.5743], ["H", "2i", 0.4997, 0.3772, 0.3368], ["N", "2i", 0.2556, 0.752, 0.6853], ["N", "2i", 0.3001, 0.2186, 0.161], ["I", "2i", 0.371, 0.7784, 0.0098], ["F", "2i", 0.0316, 0.6403, 0.5064], ["F", "2i", 0.3131, 0.2857, 0.5751], ["F", "2i", 0.3278, 0.6711, 0.3289]]}}, "values": {"formation_energy_eV_per_atom": -0.205, "energy_above_hull_meV_per_atom": 329, "cohesive_energy_eV_per_atom": 4.78, "band_gap_eV": 3.59, "gap_is_direct": false, "least_direct_gap_eV": 3.63, "density_g_per_cm3": 1.95, "volume_Å3_per_atom": 10.47, "magnetic_order": "none", "formation_energy_with_spin_orbit_eV_per_atom": -0.205, "band_gap_with_spin_orbit_eV": 3.59, "least_direct_gap_with_spin_orbit_eV": 3.64, "covalent_groups_of_non_metals_per_formula_unit": {"C7H10N2": 1, "C6H2F3I": 1}, "dimensions_of_bonding": 0, "is_polar": false, "nearest_neighbours_Å": {"C–H": 1.08, "C–F": 1.33, "C–N": 1.34, "C–C": 1.38, "C–I": 2.12}, "neighbours": {"C1, C3, C4 and C10": "1 H at 1.08 Å and 2 C at 1.38 to 1.42 Å (C–C–C 119 to 121°)", "C2, C7 and C8": "1 F at 1.33 to 1.34 Å and 2 C at 1.38 to 1.39 Å", "C5": "1 N at 1.35 Å and 2 C at 1.41 and 1.42 Å", "C6": "2 C at 1.39 Å (119° apart) and 1 I at 2.12 Å", "C9 and C11": "1 H at 1.09 Å, 1 N at 1.34 Å and 1 C at 1.38 Å (N–C–C 124°)", "C12 and C13": "3 H at 1.09 to 1.10 Å and 1 N at 1.45 Å", "H1, H2, H3, H4, H5, H6, H7, H8, H9, H10, H11 and H12": "1 C at 1.08 to 1.10 Å", "N1": "3 C (1 at 1.35 and 2 at 1.45 Å)", "N2": "2 C at 1.34 Å (116° apart)", "I": "1 C at 2.12 Å", "F1, F2 and F3": "1 C at 1.33 to 1.34 Å"}, "lowest_mixture_of_other_formulas": [{"formula": "C", "share_of_atoms": 0.403}, {"formula": "NH4(HF)3F", "space_group": "R3c", "share_of_atoms": 0.194, "formation_energy_eV_per_atom": -1.365, "structure_is_from": "the Materials Project"}, {"formula": "NH4I", "space_group": "P4/nmm", "share_of_atoms": 0.194, "formation_energy_eV_per_atom": -0.499, "structure_is_from": "the Materials Project"}, {"formula": "NH4HF2", "space_group": "Pmna", "share_of_atoms": 0.129, "formation_energy_eV_per_atom": -1.183, "structure_is_from": "the Materials Project"}, {"formula": "CH4", "space_group": "I-43m", "share_of_atoms": 0.081, "formation_energy_eV_per_atom": -0.258, "structure_is_from": "the Materials Project"}], "energy_above_that_mixture_meV_per_atom": 329}, "measured": ["Measured at 110 K: a = 7.382 Å, b = 9.369 Å, c = 10.509 Å, α = 72.33°, β = 82.22° and γ = 78.77° (Crystal Growth & Design, 2009; COD 4511074). The relaxed volume is 4.2% smaller. In the measured cell, the relaxed fractional coordinates put every atom but H within 0.18 Å of its measured place, and every H within 0.24 Å. A measured place of H is often rough, above all where it was found with X-rays, which hardly see H and put it too near the atom that it is bonded to."], "notes_on_the_results": {"notes": ["DFT reaches this structure both by itself and after a learned potential has taken the relaxation's first steps. No distortion of lower symmetry was looked for, except any that an order of spins or orbitals brings, so the crystal may be unstable against one.", "The strongest bonds, judged by their lengths, form separate C₇H₁₀N₂ and C₆H₂IF₃ groups, and the shortest contact between those is H–F at 2.51 Å. Between atoms other than H it is N–I at 2.75 Å.", "No moments survive from a start with parallel spins.", "The band gap is indirect, from the zone-boundary point k = (0.5, 0, 0) to a point near k = (0.18, 0.37, −0.16). The least direct gap lies at a point near k = (0.39, 0.2, −0.19). Here k is in the reciprocal axes of the conventional cell."]}, "run_times": {"relaxation_and_ground_state": ["The learned potential PET-MAD, first guess at the structure, which DFT may not use (62 atoms): 36 s on 4 vCPUs (Intel Xeon).", "r²SCAN+rVV10 single point, 3 runs (62 atoms): from 6 s (12 k-points) to 17 s (18 k-points, spin-polarised) on 16 vCPUs (AMD EPYC), summing to 39 s.", "r²SCAN+rVV10 relaxation, 4 runs (62 atoms): from 17 s (12 k-points, 6 steps) to 38 s (18 k-points, 14 steps) on 16 vCPUs (AMD EPYC), summing to 97 s.", "r²SCAN+rVV10 single point with band energies, 2 runs (62 atoms, 18 k-points): 23 s (bands at 75 k-points) and 40 s (bands at 95 k-points) on 16 vCPUs (AMD EPYC).", "r²SCAN+rVV10+SOC single point with band energies (62 atoms, 12 k-points, bands at 14 k-points): 24 s on 16 vCPUs (AMD EPYC).", "Together these used 62 vCPU-minutes."]}}